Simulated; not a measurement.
{"property": "binding energies and charge levels of a defect pair", "host": "zinc-blende InP", "formula": "InP", "space_group": "F-43m", "defect": "Si on a site of In next to a vacancy of P", "symbol": "Si_In–v_P", "method": "The defects' values and the gaps are calculated by DFT, and not measured. The main ones are the hybrid HSE06's, with r²SCAN's beside them where those were obtained. The program is the DFT code (and for some runs version 0.2.0), a plane-wave PAW code, at 420 eV, with one mean-value k-point in each supercell. In every functional the cell is held at r²SCAN's lattice, and the host's sites and the distances between them are r²SCAN's. At each charge r²SCAN relaxed many starts in the small cell (sites, bonds made or broken, spins and random moves), and the best of those in the main cell. HSE06 then relaxed the best few at the charges that might be stable, with further starts where a carrier might settle on one atom. In the main cell the lowest states' energies add r²SCAN's change from that k-point to a 2×2×2 mesh. Charged cells have Kumagai and Oba's correction (Phys. Rev. B 89, 195205), by our own code, with the static permittivity. Band edges are the perfect crystal's in the same functional, a hybrid's from a coarse mesh plus r²SCAN's change to a fine one, and they aren't shifted to the measured gap. As a check of the size, r²SCAN's lowest structures were relaxed again in the large cell. There is no spin–orbit coupling, dispersion term or vibrational energy. Each run's spin is collinear and fixed. Open shells with no net spin were tried only on dangling bonds in a covalent crystal, or where some moments had turned over by themselves. Holes on separate anions were mostly tried only with parallel spins, so their net spin is undecided.", "known_error": "Against 60 measured levels of pairs, most of them in Si and none a deep one in an oxide, this method's HSE06 missed by 0.09 eV on average and by at most 0.42, so close levels or spins may be in the wrong order, and 14 of the 60 came out metastable or at or beyond a band's edge. Against 18 measured binding energies HSE06 missed by 0.21 eV on average and by at most 0.74, nearly always binding too strongly. Other functionals' values weren't checked against measurements. Levels in wide-gap oxides and nitrides are probably less sure, since they move with the share of exact exchange. The large cell moved about 95% of r²SCAN's levels and bindings by 0.09 eV or less, though it tends to move a layered host's further. Searching 61 defects again, with three times the random moves, found a lower state in HSE06 for 5 of them, by 0.2 to 0.5 eV, and at 7 of 183 stable charges.", "definitions": "The two parts are nearest neighbours of their kinds of site, and an interstitial lies beside its partner or on an atom beside it. A binding energy is the separate parts' energy less the pair's, so it's positive where they attract. At a fixed charge the parts share it in the cheapest way that their counted states allow, which may leave a hole (h⁺) or an electron (e⁻) to the crystal. At a given Fermi level each has its own stable charge, and electrons come and go at that level. A neutral defect is the lowest of its neutral state and its charged ones with their carriers given to the crystal, at the band's edge or self-trapped. Each charge has the lowest sites, shape and spin that were found for it, so a level may join states on unlike sites. Levels are thermodynamic. Stable charges, structures and unlabelled values are HSE06's. A level at or just beyond an edge is of a localised state, and may lie inside the real gap, above all where HSE06's is too narrow. Another functional's values are for the same charges, from its own valence band, and may lie outside its own gap. They're left out where no such state was obtained in it, or its lowest isn't counted. A state isn't counted if a carrier has over 30% of its weight spread on the far half of the atoms, so shallow, hydrogen-like levels are missing, and such a donor or acceptor shows as charged across the gap. Nor is one in which the host breaks down at an extreme charge, by joining its anions with more holes than the parts bring or by further atoms leaving their sites, though most that have a milder charge's shape do count, as do most pairs with v_O at +2. Such states weren't searched in full. A state's energy is its cell's less the perfect cell's, with its electrons exchanged at the valence band's top and no reservoir for its atoms. Its nearest atoms are in Å from its middle. An atom's moment is the spin in its share of the cell, which can be a neighbour's dangling bond's. A small v is a vacancy.", "notes_with_values_in_HSE06_unless_they_name_another_method": [], "band_gap_eV": {"HSE06": 1.35, "r2SCAN": 1.03}, "binding_energies": {"at_fixed_charge": [{"reaction": "Si_In(+1) + v_P(+2) → Si_In–v_P(+3)", "binding_eV": {"HSE06": -0.6, "r2SCAN": -0.6, "r2SCAN_in_the_large_cell": -0.61}}, {"reaction": "Si_In(+1) + v_P(+1) → Si_In–v_P(+2)", "binding_eV": {"HSE06": -0.53, "r2SCAN": -0.62, "r2SCAN_in_the_large_cell": -0.63}}, {"reaction": "Si_In(+1) + v_P(0) → Si_In–v_P(+1)", "binding_eV": {"HSE06": 0.0, "r2SCAN": -0.04, "r2SCAN_in_the_large_cell": -0.04}}, {"reaction": "Si_In(+1) + v_P(-1) → Si_In–v_P(0)", "binding_eV": {"HSE06": 0.18, "r2SCAN": 0.09, "r2SCAN_in_the_large_cell": 0.1}}], "by_fermi_level_in_HSE06": [{"fermi_level": "the valence band's top", "reaction": "Si_In(+1) + v_P(+3) + e⁻ → Si_In–v_P(+3)", "binding_eV": {"HSE06": -1.06}}, {"fermi_level": "mid-gap", "reaction": "Si_In(+1) + v_P(+1) → Si_In–v_P(+2)", "binding_eV": {"HSE06": -0.53}}, {"fermi_level": "the conduction band's bottom", "reaction": "Si_In(+1) + v_P(-1) → Si_In–v_P(0)", "binding_eV": {"HSE06": 0.18}}], "between_neutral_defects_in_HSE06": {"binding_eV": {"HSE06": 0.58}, "with_their_carriers_in_the_crystal": ["Si_In(+1)"]}}, "stable_charges_in_HSE06": [3, 2, 1, 0], "charge_transition_levels": [{"transition": "(+3/+2)", "above_valence_band_eV": {"HSE06": 0.05, "r2SCAN": -0.19, "r2SCAN_in_the_large_cell": -0.19}, "below_conduction_band_in_HSE06_eV": 1.3}, {"transition": "(+2/+1)", "above_valence_band_eV": {"HSE06": 0.69, "r2SCAN": 0.29, "r2SCAN_in_the_large_cell": 0.27}, "below_conduction_band_in_HSE06_eV": 0.66}, {"transition": "(+1/0)", "above_valence_band_eV": {"HSE06": 0.77, "r2SCAN": 0.56, "r2SCAN_in_the_large_cell": 0.54}, "below_conduction_band_in_HSE06_eV": 0.58}], "levels_at_or_just_beyond_an_edge_in_HSE06": [{"transition": "(0/-1)", "above_valence_band_eV": {"HSE06": 1.42, "r2SCAN": 1.09, "r2SCAN_in_the_large_cell": 1.09}, "below_conduction_band_in_HSE06_eV": -0.07}], "parts_alone": {"Si_In": {"stable_charges_in_HSE06": [1], "charge_transition_levels": []}, "v_P": {"stable_charges_in_HSE06": [3, 1, -1], "charge_transition_levels": [{"transition": "(+3/+1)", "above_valence_band_eV": {"HSE06": 0.29, "r2SCAN": -0.04, "r2SCAN_in_the_large_cell": -0.04}, "below_conduction_band_in_HSE06_eV": 1.06}, {"transition": "(+1/-1)", "above_valence_band_eV": {"HSE06": 1.08, "r2SCAN": 0.77, "r2SCAN_in_the_large_cell": 0.77}, "below_conduction_band_in_HSE06_eV": 0.27}], "levels_of_metastable_charges_between": [{"transition": "(+3/+2)", "above_valence_band_eV": {"HSE06": 0.46, "r2SCAN": 0.11, "r2SCAN_in_the_large_cell": 0.12}, "below_conduction_band_in_HSE06_eV": 0.89}, {"transition": "(+2/+1)", "above_valence_band_eV": {"HSE06": 0.11, "r2SCAN": -0.2, "r2SCAN_in_the_large_cell": -0.2}, "below_conduction_band_in_HSE06_eV": 1.24}, {"transition": "(+1/0)", "above_valence_band_eV": {"HSE06": 1.22, "r2SCAN": 0.86, "r2SCAN_in_the_large_cell": 0.85}, "below_conduction_band_in_HSE06_eV": 0.13}, {"transition": "(0/-1)", "above_valence_band_eV": {"HSE06": 0.95, "r2SCAN": 0.69, "r2SCAN_in_the_large_cell": 0.68}, "below_conduction_band_in_HSE06_eV": 0.4}]}}, "states": [{"method": "HSE06, with r²SCAN's change to the finer mesh in its energy", "charge": 4, "stable_for_fermi_levels_eV": null, "net_spin_μB": 0, "structure": "One Si lies 0.68 Å from a 4-fold site of In, with 3 P at 2.21 Å. A 4-fold site of P is empty, 3.24 Å from the Si.", "energy_eV": {"HSE06": 5723.857}, "of_which_Kumagai_Oba_correction_eV": 1.09}, {"method": "HSE06, with r²SCAN's change to the finer mesh in its energy", "charge": 3, "stable_for_fermi_levels_eV": [0.0, 0.05], "net_spin_μB": 1, "structure": "One Si lies on a 4-fold site of In, with 3 P at 2.28 Å. A 4-fold site of P is empty, 2.80 Å from the Si. Its largest moments, in μB, are 0.56 on Si.", "energy_eV": {"HSE06": 5723.743}, "of_which_Kumagai_Oba_correction_eV": 0.561, "nearest_atoms": ["Si 0.81 0.81 -0.81", "P -0.63 2.06 -2.06", "P 2.06 -0.63 -2.06", "P 2.06 2.06 0.63", "In -2.61 -2.60 -0.97", "In -2.61 0.97 2.60", "In 0.97 -2.61 2.61"]}, {"method": "HSE06, with r²SCAN's change to the finer mesh in its energy", "charge": 2, "stable_for_fermi_levels_eV": [0.05, 0.69], "net_spin_μB": 0, "structure": "One Si lies on a 4-fold site of In, with 3 P at 2.36 to 2.37 Å. A 4-fold site of P is empty, 2.37 Å from the Si.", "energy_eV": {"HSE06": 5723.792}, "of_which_Kumagai_Oba_correction_eV": 0.2, "nearest_atoms": ["Si 0.68 0.68 -0.68", "P -0.48 2.14 -2.14", "P 2.14 -0.49 -2.14", "P 2.14 2.14 0.49", "In -2.40 -2.40 -1.05", "In -2.40 1.05 2.40", "In 1.06 -2.41 2.41"], "next_state_found": {"method": "HSE06, with r²SCAN's change to the finer mesh in its energy", "higher_by_eV": {"HSE06": 0.31}, "net_spin_μB": 0, "structure": "One Si lies 0.60 Å from a 4-fold site of In, with 3 P at 2.22 Å. A 4-fold site of P is empty, 3.15 Å from the Si. Of the host's other atoms, these have drawn together: In–In from 4.18 to 3.30 Å."}}, {"method": "HSE06, with r²SCAN's change to the finer mesh in its energy", "charge": 1, "stable_for_fermi_levels_eV": [0.69, 0.77], "net_spin_μB": 1, "structure": "One Si lies on a 4-fold site of In, with 3 P at 2.29 Å. A 4-fold site of P is empty, 2.78 Å from the Si. Of the host's other atoms, these have drawn together: In–In from 4.18 to 3.25 Å. Its largest moments, in μB, are 0.52 on Si.", "energy_eV": {"HSE06": 5724.48}, "of_which_Kumagai_Oba_correction_eV": 0.017, "nearest_atoms": ["Si 0.80 -0.80 0.80", "In -2.21 -0.31 -1.99", "In -2.21 1.99 0.31", "P 2.07 -2.07 -0.61", "P 2.07 0.61 2.07", "P -0.62 -2.07 2.07", "In 0.78 2.47 -2.47"], "next_state_found": {"method": "HSE06, with r²SCAN's change to the finer mesh in its energy", "higher_by_eV": {"HSE06": 0.04}, "net_spin_μB": 1, "structure": "One Si lies on a 4-fold site of In, with 3 P at 2.29 Å. A 4-fold site of P is empty, 2.79 Å from the Si. Its largest moments, in μB, are 0.52 on Si."}}, {"method": "HSE06, with r²SCAN's change to the finer mesh in its energy", "charge": 0, "stable_for_fermi_levels_eV": [0.77, 1.35], "net_spin_μB": 0, "structure": "One Si lies on a 4-fold site of In, with 3 P at 2.36 to 2.38 Å. A 4-fold site of P is empty, 2.45 Å from the Si. Of the host's other atoms, these have drawn together: In–In from 4.18 to 3.11 Å.", "energy_eV": {"HSE06": 5725.247}, "of_which_Kumagai_Oba_correction_eV": 0, "nearest_atoms": ["Si 0.72 -0.70 0.70", "In -2.15 1.84 0.36", "In -2.15 -0.36 -1.84", "P 2.15 -2.16 -0.48", "P 2.15 0.48 2.16", "P -0.50 -2.14 2.14", "In 0.91 2.37 -2.37"], "next_state_found": {"method": "HSE06, with r²SCAN's change to the finer mesh in its energy", "higher_by_eV": {"HSE06": 0.06}, "net_spin_μB": 0, "structure": "One Si lies on a 4-fold site of In, with 3 P at 2.36 Å. A 4-fold site of P is empty, 2.47 Å from the Si."}}, {"method": "HSE06, with r²SCAN's change to the finer mesh in its energy", "charge": -1, "stable_for_fermi_levels_eV": null, "net_spin_μB": 1, "structure": "One Si lies on a 4-fold site of In, with 3 P at 2.36 to 2.39 Å. A 4-fold site of P is empty, 2.43 Å from the Si. Of the host's other atoms, these have drawn together: In–In from 4.18 to 3.04 Å. Its largest moments, in μB, are 0.36 on In.", "energy_eV": {"HSE06": 5726.666}, "of_which_Kumagai_Oba_correction_eV": 0.15}, {"method": "HSE06, with r²SCAN's change to the finer mesh in its energy", "charge": -2, "stable_for_fermi_levels_eV": null, "net_spin_μB": 0, "structure": "One Si lies on a 4-fold site of In, with 3 P at 2.38 Å. A 4-fold site of P is empty, 2.41 Å from the Si. Of the host's other atoms, these have drawn together: In–In from 4.18 to 2.96 Å and In–In from 4.18 to 2.94 Å.", "energy_eV": {"HSE06": 5728.216}, "of_which_Kumagai_Oba_correction_eV": 0.464}], "search": {"charges_tried": [-4, -3, -2, -1, 0, 1, 2, 3, 4, 5, 6], "r2SCAN_relaxations_in_the_small_cell": 429, "r2SCAN_relaxations_in_the_main_cell": 113, "HSE06_relaxations": 28}, "host_crystal": {"lattice": "relaxed in r²SCAN", "primitive_cell_Å": ["2.9536 -2.9536 0.0000", "-2.9536 0.0000 -2.9536", "2.9536 2.9536 0.0000"], "atoms_Å": ["In 0.0000 0.0000 0.0000", "P 1.4768 -1.4768 -1.4768"], "static_permittivity_in_r2SCAN_xx_yy_zz": [12.7, 12.7, 12.7], "supercells": {"small": {"atoms": 64, "nearest_image_Å": 11.8}, "main": {"atoms": 216, "nearest_image_Å": 17.7, "matrix": [[-3, -6, -3], [-3, 0, 3], [-3, 0, -3]], "k_point": [0.23, -0.23, -0.25]}, "large": {"atoms": 512, "nearest_image_Å": 23.6}}}, "run_times": ["search of many r²SCAN relaxations, four at a time, in the small cell, 16 runs (63 to 64 atoms): 589 to 3,548 s each on 16 vCPUs (AMD EPYC).", "r²SCAN relaxation, in the main cell, 115 runs: 4 to 33 s each on one H100.", "HSE06 band edges, in the primitive cell (2 atoms): 10 s on 32 vCPUs (AMD EPYC).", "r²SCAN band edges, in the primitive cell, 2 runs (2 atoms): 5 to 24 s each on 32 vCPUs (AMD EPYC).", "HSE06 relaxation, in the main cell, 29 runs: 12 to 60 s each on one H100.", "r²SCAN single point, in the main cell on 2×2×2 k-points, 33 runs: 8 to 16 s each on one H100.", "r²SCAN single point, in the main cell, 13 runs: 4 to 7 s each on one H100.", "r²SCAN relaxation, in the large cell, 7 runs: 12 to 42 s each on one H100."]}